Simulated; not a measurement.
{"material": "amorphous Si₀.₈Al₀.₂O₁.₉ on monolayer MoTe₂", "family": "amorphous insulators on monolayer channels", "design": {"channel": "MoTe2", "host": "Si", "guest": "Al", "share": 0.2, "nitrogen": 0}, "what": "one periodic stack of amorphous Si₀.₈Al₀.₂O₁.₉ and monolayer MoTe₂, with two interfaces", "formula": "Al12Mo12H8O118Si48Te24", "method": "A stack is periodic, with one perfect trigonal prismatic sheet of 12 formula units between the two faces of a film of the insulator. The film was melted and quenched alone by the learned potential PET-MAD, with every mass set to 25 u, and four hydrogens on each face, which extra anions balance (two H₂O in an oxide). Restraints kept it within 21 Å, the anions apart, and each hydrogen on an anion near its face. That potential, with D3's dispersion, laid the sheet on the film and set the stack's height. Then r²SCAN+rVV10 relaxed its atoms for up to about eight steps at Γ, and r²SCAN at one other k-point lined up the sheet and the film's middle by the potentials at their atoms. The insulator's edges are medians over 6 cells of the glass alone, which PET-MAD quenched and r²SCAN relaxed. They are from PBE0 with 1/ε∞ of exact exchange, in one snapshot of PET-MAD's zero-point and 300 K vibrations. The sheet is cut from the 2H crystal, as r²SCAN+rVV10 relaxes that. Its edges are the free sheet's in HSE06, each moved as spin–orbit coupling moves r²SCAN's. The code is our DFT code, but for the crystal, the spin–orbit shifts and the glass's ε∞, which are VASP's.", "check_against_measurements": {"summary": "This method failed its check, against 20 barriers for holes by photoemission on MoS₂ and WS₂ of one or more layers. A change of insulator was 1.31 eV off (root mean square), where 0.5 was allowed and predicting no change gives 1.28. The values were 1.0 eV off, and the worst, one each of TiO₂ and ZnO, 2.5 eV. Three changes of channel on silica were 0.95 eV off, against 0.57. Six conduction edges by internal photoemission were from 0.4 eV too low to 1.4 eV too high. These figures are from before hydrogen was tethered to the anions in the melt. The channel's gap, which the barrier for electrons subtracts, is unchecked, as are the density, the permittivity and the bonds.", "properties": {}}, "caveats": ["The barriers rest on the dipoles of the film's faces, which the potential and the assumed amount of hydrogen set, and the standard errors leave that out. The potential feels no long-range field, and nothing keeps a film unpolarised. So a stack's barriers are for the film's middle, between faces whose own can differ by 2 eV. An insulator that is grown on a sheet may meet it quite differently, and its screening of the sheet's gap isn't included.", "A stack has a gap if r²SCAN gives it over 0.3 eV at its one k-point. The others are averaged in, and the mean is unsound if they are the majority.", "By our own rule, a cell is partly crystallised if its cations' strongest Bragg peak is over half a perfect crystal's. Glassy ones have 0.15 to 0.4 of it, and some lie between.", "The hybrid's gaps of these glasses can miss those of real films by about 2 eV either way. Silica's is 9.9 eV against a measured 8.9 (Afanas'ev and Stesmans, 2000).", "The quick quench leaves defects in some films, such as molecules of water, or silicon with under four anions."], "against_photoemission": "This very pair wasn't compared. In the check's SiO₂ on multilayer MoTe₂, the insulator's conduction edge over the channel's valence edge is 0.28 eV below one group's measured value. This design may miss by another amount.", "this_stack": {"electron_barrier_ev": 1.342, "hole_barrier_ev": 6.262, "r2scan_gap_at_one_k_point_ev": 1.523}, "mean_of_all_stacks": {"electron_barrier_ev": 2.164, "hole_barrier_ev": 5.44, "percent_with_a_gap": 100.0}, "partly_crystallised": false, "strongest_bragg_peak_of_the_cations": 0.183, "closest_pair_across_without_hydrogen": {"atoms": "Te–O", "angstrom": 3.06}, "hydrogens_on_no_anion": 0, "oxygens_with_two_or_more_hydrogens": 0, "silicons_with_under_four_anions": 0, "quench_ps": 13.8, "structure_from_learned_potential": {"lattice_angstrom": [[12.271, 0.0, 0.0], [-6.135, 10.627, 0.0], [0.0, 0.0, 29.189]], "sites_fractional": [["Mo", 0.1762, 0.6707, 0.0699], ["Te", 0.8436, 0.3379, 0.0076], ["Te", 0.8411, 0.3361, 0.131], ["Mo", 0.3429, 0.004, 0.069], ["Te", 0.0098, 0.6692, 0.0076], ["Te", 0.0089, 0.671, 0.1309], ["Mo", 0.1751, 0.1707, 0.0704], ["Te", 0.8411, 0.8359, 0.0078], ["Te", 0.8443, 0.8372, 0.1294], ["Mo", 0.3427, 0.5043, 0.0718], ["Te", 0.0102, 0.1715, 0.0081], ["Te", 0.0071, 0.1698, 0.1314], ["Mo", 0.5082, 0.837, 0.0694], ["Te", 0.1774, 0.5035, 0.009], ["Te", 0.1743, 0.5037, 0.1323], ["Mo", 0.5098, 0.3375, 0.0707], ["Te", 0.1767, 0.0061, 0.0077], ["Te", 0.1763, 0.0028, 0.1306], ["Mo", 0.6751, 0.6695, 0.0699], ["Te", 0.344, 0.3391, 0.0105], ["Te", 0.3417, 0.3358, 0.1327], ["Mo", 0.8422, 0.0043, 0.069], ["Te", 0.5069, 0.6673, 0.0094], ["Te", 0.511, 0.6733, 0.1324], ["Mo", 0.6756, 0.1715, 0.0685], ["Te", 0.3419, 0.8362, 0.0077], ["Te", 0.3426, 0.8383, 0.1311], ["Mo", 0.8424, 0.5035, 0.0695], ["Te", 0.5086, 0.1719, 0.0076], ["Te", 0.5094, 0.1694, 0.1311], ["Mo", 0.0103, 0.8371, 0.0684], ["Te", 0.675, 0.503, 0.0082], ["Te", 0.6767, 0.5043, 0.1319], ["Mo", 0.0087, 0.3372, 0.0698], ["Te", 0.6748, 0.0031, 0.0072], ["Te", 0.675, 0.0058, 0.1296], ["Si", 0.1218, 0.5529, 0.3551], ["Si", 0.0586, 0.4881, 0.7602], ["O", 0.7602, 0.8957, 0.744], ["O", 0.5697, 0.1955, 0.3815], ["O", 0.5735, 0.4204, 0.6009], ["Al", 0.9268, 0.4054, 0.4379], ["O", 0.2441, 0.6288, 0.3883], ["O", 0.77, 0.2912, 0.4364], ["Si", 0.0926, 0.582, 0.5169], ["O", 0.0303, 0.0464, 0.7191], ["O", 0.1188, 0.1343, 0.5304], ["O", 0.7717, 0.4659, 0.757], ["O", 0.6742, 0.0718, 0.7868], ["O", 0.3834, 0.9885, 0.5368], ["O", 0.4473, 0.2728, 0.8587], ["O", 0.0976, 0.2267, 0.2965], ["Al", 0.3895, 0.7022, 0.3648], ["O", 0.6583, 0.1817, 0.3014], ["O", 0.3021, 0.7267, 0.8752], ["O", 0.9321, 0.2123, 0.5397], ["O", 0.6284, 0.5837, 0.4565], ["O", 0.4113, 0.0951, 0.3121], ["Si", 0.6371, 0.2692, 0.6725], ["Si", 0.0374, 0.2589, 0.8176], ["Si", 0.5852, 0.67, 0.3166], ["Si", 0.4915, 0.3416, 0.5578], ["O", 0.996, 0.1829, 0.3754], ["Al", 0.2605, 0.7751, 0.2854], ["O", 0.8446, 0.828, 0.4715], ["O", 0.12, 0.3541, 0.8573], ["Si", 0.9376, 0.6347, 0.3935], ["O", 0.6153, 0.0752, 0.5577], ["Si", 0.8195, 0.8117, 0.5267], ["Si", 0.1975, 0.1862, 0.5805], ["O", 0.9842, 0.4224, 0.7126], ["O", 0.7927, 0.1594, 0.2356], ["Si", 0.4755, 0.953, 0.5641], ["O", 0.9446, 0.0734, 0.4575], ["O", 0.9007, 0.2762, 0.3118], ["O", 0.6787, 0.1186, 0.8766], ["Si", 0.2417, 0.7407, 0.7268], ["Si", 0.4674, 0.8624, 0.6638], ["O", 0.5042, 0.665, 0.3618], ["O", 0.5775, 0.336, 0.3104], ["O", 0.4599, 0.8225, 0.5446], ["O", 0.1456, 0.9204, 0.695], ["Si", 0.4875, 0.8211, 0.2725], ["Si", 0.4416, 0.3539, 0.8151], ["Si", 0.056, 0.0438, 0.7725], ["O", 0.9375, 0.684, 0.7009], ["Si", 0.9761, 0.7083, 0.5747], ["O", 0.9863, 0.5256, 0.3822], ["Si", 0.6574, 0.4915, 0.4264], ["Si", 0.3731, 0.5876, 0.6249], ["O", 0.4556, 0.9398, 0.6218], ["Al", 0.7203, 0.4972, 0.6211], ["O", 0.2184, 0.8287, 0.7628], ["O", 0.0613, 0.3512, 0.7706], ["O", 0.3347, 0.1417, 0.4852], ["O", 0.7578, 0.4154, 0.6651], ["O", 0.113, 0.4185, 0.3459], ["O", 0.2444, 0.6418, 0.5072], ["O", 0.696, 0.783, 0.6545], ["Si", 0.3877, 0.0443, 0.4842], ["Al", 0.7999, 0.5422, 0.7064], ["O", 0.6609, 0.1796, 0.7039], ["O", 0.1458, 0.6343, 0.3094], ["O", 0.7633, 0.7026, 0.7887], ["O", 0.5768, 0.4755, 0.8049], ["O", 0.0486, 0.4609, 0.5502], ["O", 0.903, 0.8937, 0.3878], ["O", 0.233, 0.5033, 0.6454], ["Si", 0.5635, 0.5896, 0.5035], ["O", 0.6147, 0.9522, 0.2659], ["O", 0.6916, 0.5722, 0.6728], ["O", 0.0977, 0.2905, 0.6848], ["O", 0.1813, 0.3043, 0.5972], ["O", 0.5664, 0.6797, 0.7183], ["O", 0.9766, 0.8973, 0.3043], ["Si", 0.1251, 0.3589, 0.6342], ["O", 0.865, 0.036, 0.2904], ["O", 0.8096, 0.5483, 0.4223], ["Al", 0.1719, 0.9035, 0.4187], ["O", 0.3175, 0.5291, 0.8986], ["Si", 0.397, 0.2094, 0.7212], ["O", 0.3457, 0.2408, 0.5719], ["O", 0.5345, 0.7602, 0.904], ["Si", 0.6469, 0.2179, 0.5692], ["O", 0.1974, 0.6075, 0.753], ["Si", 0.8778, 0.8088, 0.3407], ["Si", 0.6004, 0.632, 0.6696], ["Al", 0.95, 0.0908, 0.5231], ["O", 0.2213, 0.8891, 0.2829], ["O", 0.9385, 0.9376, 0.8013], ["O", 0.3201, 0.3377, 0.2398], ["O", 0.5976, 0.353, 0.448], ["O", 0.4709, 0.6707, 0.8306], ["O", 0.0498, 0.7499, 0.4187], ["O", 0.8918, 0.1896, 0.8296], ["Al", 0.2602, 0.2615, 0.2911], ["O", 0.6025, 0.2124, 0.622], ["Si", 0.0633, 0.7704, 0.673], ["O", 0.3621, 0.5867, 0.5709], ["Al", 0.1964, 0.1374, 0.4752], ["O", 0.409, 0.8115, 0.3225], ["O", 0.8552, 0.5822, 0.5921], ["O", 0.3726, 0.0668, 0.7341], ["Si", 0.0216, 0.2722, 0.3306], ["O", 0.0094, 0.3256, 0.4435], ["O", 0.7322, 0.7579, 0.3266], ["O", 0.4911, 0.4468, 0.5237], ["Si", 0.9896, 0.2901, 0.7154], ["O", 0.9292, 0.7891, 0.5465], ["Si", 0.7483, 0.168, 0.8275], ["Si", 0.2307, 0.9591, 0.7451], ["O", 0.9782, 0.5068, 0.7993], ["O", 0.5292, 0.2902, 0.6956], ["Si", 0.6633, 0.8264, 0.703], ["Si", 0.2569, 0.0105, 0.3142], ["O", 0.7775, 0.9402, 0.2099], ["O", 0.7613, 0.3067, 0.8214], ["O", 0.1742, 0.2417, 0.442], ["O", 0.6133, 0.9295, 0.6918], ["O", 0.8172, 0.3819, 0.2507], ["Si", 0.825, 0.4515, 0.8049], ["O", 0.0501, 0.7913, 0.6203], ["O", 0.0925, 0.1732, 0.7998], ["O", 0.8675, 0.1602, 0.7216], ["O", 0.3663, 0.3319, 0.3359], ["O", 0.8946, 0.6854, 0.3497], ["O", 0.2821, 0.1893, 0.6905], ["O", 0.5919, 0.4811, 0.378], ["O", 0.6787, 0.6925, 0.5363], ["O", 0.1255, 0.0749, 0.6169], ["Si", 0.2606, 0.3913, 0.8747], ["O", 0.366, 0.7853, 0.2413], ["O", 0.8438, 0.9459, 0.5442], ["Si", 0.3949, 0.6699, 0.8777], ["Si", 0.6049, 0.7384, 0.8597], ["Si", 0.7933, 0.8476, 0.7915], ["O", 0.5543, 0.5338, 0.2977], ["O", 0.4668, 0.6434, 0.4935], ["Si", 0.7916, 0.2522, 0.2751], ["O", 0.3432, 0.3977, 0.8307], ["O", 0.3964, 0.2753, 0.7688], ["O", 0.2479, 0.2841, 0.9097], ["O", 0.5313, 0.7175, 0.2746], ["Si", 0.0383, 0.2194, 0.4282], ["Si", 0.9369, 0.3264, 0.5671], ["Si", 0.6209, 0.2375, 0.4335], ["Al", 0.1367, 0.0681, 0.6753], ["Si", 0.7026, 0.5884, 0.8265], ["O", 0.7121, 0.8606, 0.8332], ["O", 0.1566, 0.7139, 0.6816], ["O", 0.6627, 0.6464, 0.8698], ["Si", 0.9426, 0.9377, 0.4389], ["O", 0.7979, 0.5379, 0.8409], ["O", 0.4389, 0.7301, 0.6442], ["Si", 0.3808, 0.6762, 0.5271], ["O", 0.4731, 0.5453, 0.6419], ["Si", 0.5511, 0.1981, 0.3271], ["O", 0.1996, 0.0956, 0.2916], ["Al", 0.0159, 0.0447, 0.2822], ["Si", 0.7645, 0.0189, 0.2525], ["O", 0.3848, 0.8309, 0.7101], ["O", 0.566, 0.2678, 0.5407], ["O", 0.0207, 0.0327, 0.2216], ["O", 0.7978, 0.3134, 0.5663], ["Al", 0.705, 0.0845, 0.7289], ["O", 0.9845, 0.3287, 0.6205], ["O", 0.0748, 0.6863, 0.5456], ["Si", 0.5161, 0.4152, 0.3316], ["O", 0.5333, 0.1165, 0.4656], ["O", 0.1677, 0.0108, 0.7805], ["O", 0.2132, 0.9748, 0.3663], ["O", 0.2973, 0.9274, 0.4523], ["O", 0.0021, 0.5339, 0.4737], ["O", 0.0926, 0.983, 0.4487], ["H", 0.7818, 0.4267, 0.2659], ["H", 0.8663, 0.9586, 0.2102], ["H", 0.0733, 0.998, 0.2139], ["H", 0.3988, 0.4153, 0.2415], ["H", 0.5045, 0.2406, 0.8575], ["H", 0.3298, 0.8033, 0.8582], ["H", 0.6603, 0.0361, 0.8863], ["H", 0.3086, 0.2568, 0.9047]]}, "structure_after_r2scan": {"lattice_angstrom": [[12.271, 0.0, 0.0], [-6.135, 10.627, 0.0], [0.0, 0.0, 29.189]], "sites_fractional": [["Mo", 0.1804, 0.6573, 0.0654], ["Te", 0.8497, 0.3266, 0.0038], ["Te", 0.8476, 0.3247, 0.1264], ["Mo", 0.35, 0.9949, 0.0649], ["Te", 0.0161, 0.6583, 0.0031], ["Te", 0.0163, 0.659, 0.1275], ["Mo", 0.1783, 0.156, 0.0662], ["Te", 0.8474, 0.8237, 0.0047], ["Te", 0.8508, 0.825, 0.126], ["Mo", 0.3482, 0.4934, 0.0673], ["Te", 0.0143, 0.1581, 0.0038], ["Te", 0.0131, 0.1595, 0.1278], ["Mo", 0.5165, 0.8244, 0.0649], ["Te", 0.1824, 0.4912, 0.0046], ["Te", 0.18, 0.4919, 0.1283], ["Mo", 0.5199, 0.3247, 0.0665], ["Te", 0.1821, 0.9933, 0.0035], ["Te", 0.1828, 0.9911, 0.127], ["Mo", 0.6805, 0.6555, 0.0665], ["Te", 0.3515, 0.3259, 0.0079], ["Te", 0.349, 0.3236, 0.1276], ["Mo", 0.8482, 0.9934, 0.0655], ["Te", 0.5145, 0.6543, 0.0055], ["Te", 0.5162, 0.6601, 0.1286], ["Mo", 0.6799, 0.1583, 0.0643], ["Te", 0.3488, 0.8253, 0.0041], ["Te", 0.3492, 0.826, 0.126], ["Mo", 0.8499, 0.4942, 0.0654], ["Te", 0.5155, 0.1602, 0.0029], ["Te", 0.5165, 0.1571, 0.1279], ["Mo", 0.0179, 0.8244, 0.0649], ["Te", 0.6825, 0.4918, 0.0041], ["Te", 0.6841, 0.4916, 0.1285], ["Mo", 0.0159, 0.325, 0.0655], ["Te", 0.682, 0.9916, 0.0031], ["Te", 0.68, 0.9933, 0.126], ["Si", 0.1198, 0.5491, 0.356], ["Si", 0.0577, 0.4924, 0.7587], ["O", 0.7574, 0.9004, 0.7448], ["O", 0.5674, 0.1981, 0.3831], ["O", 0.5718, 0.4251, 0.6007], ["Al", 0.9247, 0.4068, 0.4375], ["O", 0.2413, 0.6234, 0.3899], ["O", 0.7677, 0.2916, 0.4383], ["Si", 0.092, 0.5836, 0.5168], ["O", 0.0278, 0.0501, 0.7186], ["O", 0.117, 0.1378, 0.53], ["O", 0.7727, 0.4703, 0.7561], ["O", 0.6761, 0.0798, 0.7875], ["O", 0.3812, 0.994, 0.5383], ["O", 0.4559, 0.2711, 0.8588], ["O", 0.099, 0.2259, 0.2982], ["Al", 0.3864, 0.6943, 0.3658], ["O", 0.6568, 0.176, 0.3043], ["O", 0.3061, 0.7336, 0.8793], ["O", 0.9293, 0.2127, 0.5406], ["O", 0.628, 0.5857, 0.4564], ["O", 0.4101, 0.0911, 0.3143], ["Si", 0.6358, 0.2732, 0.6726], ["Si", 0.039, 0.2664, 0.8167], ["Si", 0.5825, 0.6664, 0.3167], ["Si", 0.4899, 0.3459, 0.5576], ["O", 0.9871, 0.18, 0.3758], ["Al", 0.2597, 0.7735, 0.2873], ["O", 0.8406, 0.8298, 0.4714], ["O", 0.1267, 0.3705, 0.8526], ["Si", 0.936, 0.6347, 0.3936], ["O", 0.6142, 0.0791, 0.5578], ["Si", 0.8183, 0.8142, 0.5265], ["Si", 0.1958, 0.1908, 0.5797], ["O", 0.9837, 0.4275, 0.7107], ["O", 0.7865, 0.1506, 0.2368], ["Si", 0.474, 0.9575, 0.5643], ["O", 0.9412, 0.0741, 0.4577], ["O", 0.9007, 0.2775, 0.3103], ["O", 0.6816, 0.1306, 0.8774], ["Si", 0.24, 0.745, 0.7264], ["Si", 0.4662, 0.867, 0.6641], ["O", 0.5019, 0.6581, 0.3627], ["O", 0.5762, 0.3322, 0.3104], ["O", 0.459, 0.8275, 0.5443], ["O", 0.1444, 0.9255, 0.6943], ["Si", 0.4863, 0.819, 0.2747], ["Si", 0.4456, 0.3538, 0.8177], ["Si", 0.0546, 0.0487, 0.7722], ["O", 0.9369, 0.6893, 0.6995], ["Si", 0.9754, 0.7114, 0.5744], ["O", 0.984, 0.5243, 0.3831], ["Si", 0.6575, 0.4921, 0.4268], ["Si", 0.3724, 0.5926, 0.6251], ["O", 0.4542, 0.9435, 0.6219], ["Al", 0.7183, 0.5009, 0.6211], ["O", 0.213, 0.8309, 0.7617], ["O", 0.0584, 0.3546, 0.7686], ["O", 0.3314, 0.1442, 0.4857], ["O", 0.7557, 0.4195, 0.665], ["O", 0.1087, 0.4135, 0.3478], ["O", 0.244, 0.6452, 0.5075], ["O", 0.6957, 0.7875, 0.6555], ["Si", 0.3843, 0.0469, 0.4851], ["Al", 0.7997, 0.5474, 0.7061], ["O", 0.6592, 0.1829, 0.7036], ["O", 0.1453, 0.6307, 0.3107], ["O", 0.7608, 0.7069, 0.7882], ["O", 0.5785, 0.4783, 0.8062], ["O", 0.0495, 0.4628, 0.5502], ["O", 0.8994, 0.8933, 0.3879], ["O", 0.2315, 0.5074, 0.6448], ["Si", 0.5631, 0.5933, 0.5029], ["O", 0.6173, 0.947, 0.2719], ["O", 0.6896, 0.5759, 0.673], ["O", 0.096, 0.2935, 0.6837], ["O", 0.18, 0.3092, 0.5962], ["O", 0.5642, 0.684, 0.7188], ["O", 0.9774, 0.8968, 0.3051], ["Si", 0.1237, 0.363, 0.6335], ["O", 0.8699, 0.0385, 0.2918], ["O", 0.8098, 0.549, 0.4238], ["Al", 0.1686, 0.9038, 0.4199], ["O", 0.3225, 0.5323, 0.8986], ["Si", 0.3963, 0.2133, 0.7223], ["O", 0.3444, 0.2453, 0.5719], ["O", 0.5381, 0.7669, 0.9058], ["Si", 0.6461, 0.2221, 0.5691], ["O", 0.1971, 0.6106, 0.7512], ["Si", 0.8751, 0.8087, 0.3403], ["Si", 0.599, 0.6365, 0.6704], ["Al", 0.9477, 0.0925, 0.5225], ["O", 0.2158, 0.884, 0.2887], ["O", 0.9376, 0.9419, 0.8007], ["O", 0.319, 0.3402, 0.2423], ["O", 0.5974, 0.3555, 0.4503], ["O", 0.4711, 0.677, 0.8325], ["O", 0.0488, 0.7497, 0.4188], ["O", 0.8939, 0.1963, 0.8295], ["Al", 0.2611, 0.2619, 0.2927], ["O", 0.6029, 0.2173, 0.6218], ["Si", 0.0637, 0.7765, 0.6721], ["O", 0.3633, 0.5926, 0.571], ["Al", 0.1929, 0.1381, 0.4743], ["O", 0.4065, 0.8063, 0.3251], ["O", 0.8546, 0.5868, 0.593], ["O", 0.371, 0.0693, 0.7333], ["Si", 0.0176, 0.2684, 0.3299], ["O", 0.0057, 0.3255, 0.4444], ["O", 0.7298, 0.7583, 0.3262], ["O", 0.4886, 0.4509, 0.5237], ["Si", 0.9876, 0.2942, 0.7141], ["O", 0.9281, 0.7907, 0.5456], ["Si", 0.7504, 0.1752, 0.8286], ["Si", 0.2288, 0.963, 0.7447], ["O", 0.9795, 0.5137, 0.7975], ["O", 0.527, 0.2931, 0.6953], ["Si", 0.6616, 0.831, 0.7038], ["Si", 0.2556, 0.0105, 0.3168], ["O", 0.7699, 0.9264, 0.2136], ["O", 0.7637, 0.3137, 0.8203], ["O", 0.1697, 0.2413, 0.4413], ["O", 0.6113, 0.9332, 0.6921], ["O", 0.8052, 0.3738, 0.2516], ["Si", 0.8263, 0.4581, 0.8044], ["O", 0.0511, 0.7972, 0.6192], ["O", 0.0915, 0.1789, 0.7985], ["O", 0.8656, 0.1642, 0.7199], ["O", 0.3673, 0.33, 0.3379], ["O", 0.8904, 0.6847, 0.3506], ["O", 0.2807, 0.1943, 0.6919], ["O", 0.5943, 0.4787, 0.3781], ["O", 0.6776, 0.6947, 0.5365], ["O", 0.1255, 0.0813, 0.617], ["Si", 0.2591, 0.3945, 0.8752], ["O", 0.3669, 0.7903, 0.2437], ["O", 0.8436, 0.9481, 0.545], ["Si", 0.3976, 0.6759, 0.8808], ["Si", 0.6056, 0.7446, 0.8612], ["Si", 0.7917, 0.852, 0.7924], ["O", 0.5563, 0.5315, 0.2982], ["O", 0.4676, 0.6489, 0.4935], ["Si", 0.786, 0.246, 0.2749], ["O", 0.3457, 0.3948, 0.8335], ["O", 0.3999, 0.2792, 0.77], ["O", 0.2169, 0.2771, 0.9087], ["O", 0.5223, 0.7093, 0.2758], ["Si", 0.034, 0.2201, 0.4275], ["Si", 0.9357, 0.3291, 0.5668], ["Si", 0.6189, 0.2394, 0.4347], ["Al", 0.1359, 0.0748, 0.6754], ["Si", 0.7029, 0.5942, 0.8272], ["O", 0.7127, 0.8664, 0.834], ["O", 0.1567, 0.7196, 0.6806], ["O", 0.6652, 0.6535, 0.87], ["Si", 0.939, 0.9387, 0.4386], ["O", 0.8016, 0.5465, 0.8398], ["O", 0.4373, 0.7342, 0.6448], ["Si", 0.381, 0.6809, 0.527], ["O", 0.4723, 0.5501, 0.6422], ["Si", 0.55, 0.1954, 0.3282], ["O", 0.2009, 0.0958, 0.2931], ["Al", 0.0184, 0.0438, 0.2815], ["Si", 0.7644, 0.0133, 0.2544], ["O", 0.3836, 0.8355, 0.7103], ["O", 0.5645, 0.2719, 0.541], ["O", 0.022, 0.0337, 0.2218], ["O", 0.7971, 0.3175, 0.5655], ["Al", 0.7045, 0.0901, 0.7299], ["O", 0.9824, 0.3322, 0.6203], ["O", 0.0733, 0.6868, 0.546], ["Si", 0.5164, 0.4127, 0.3319], ["O", 0.5302, 0.118, 0.467], ["O", 0.1669, 0.0165, 0.7796], ["O", 0.2135, 0.9836, 0.3696], ["O", 0.2924, 0.9274, 0.4547], ["O", 0.0004, 0.5342, 0.4741], ["O", 0.0879, 0.9822, 0.4498], ["H", 0.747, 0.4008, 0.2608], ["H", 0.8576, 0.945, 0.2105], ["H", 0.0802, 0.0093, 0.2104], ["H", 0.3977, 0.4176, 0.2411], ["H", 0.528, 0.2613, 0.8635], ["H", 0.3291, 0.81, 0.8958], ["H", 0.6865, 0.0703, 0.897], ["H", 0.2769, 0.2745, 0.9298]]}, "definitions": "The barrier for holes is the channel's valence edge less the insulator's, and that for electrons is the insulator's conduction edge less the channel's. By our own rule, the glass's valence edge passes over one filled level for every 20 anions, which in oxides usually puts it 0.2 to 0.7 eV under the highest, and with nitrogen can put it further. Its conduction edge passes over up to as many empty levels that are spread over fewer than ten atoms.", "run_times": ["r²SCAN and HSE06 on the channel in our DFT code, 2 runs (3 to 12 atoms): 17 to 235 s each on 16 vCPUs (AMD EPYC, Intel Xeon).", "melt, quench and vibrations of the glass with PET-MAD, 6 runs (116 atoms): 2,184 to 2,346 s each on 4 vCPUs (AMD EPYC).", "r²SCAN relaxation of the glass in our DFT code, 6 runs (116 atoms): 107 to 225 s each on 16 vCPUs (AMD EPYC, Intel Xeon).", "levels of the glass in our DFT code, once with HSE06 and twice with dielectric-dependent PBE0, 6 runs (116 atoms): 189 to 423 s each on 16 vCPUs (AMD EPYC).", "melt and quench of the film with PET-MAD, 16 runs (186 atoms): 1,170 to 4,324 s each on 4 vCPUs (AMD EPYC, Intel Xeon).", "relaxation of the sheet on the film with PET-MAD and D3, 16 runs (222 atoms): 430 to 1,488 s each on 4 vCPUs (AMD EPYC, Intel Xeon).", "r²SCAN+rVV10 relaxation of the stack in our DFT code, 16 runs (222 atoms): 100 to 202 s each on 16 vCPUs (AMD EPYC, Intel Xeon)."]}